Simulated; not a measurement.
{"formula": "NdFeO3", "space_group": "Pnma", "property": "the paramagnet's gap, local moments and mass enhancement, from its d electrons' repulsion", "method": {"name": "DFT+DMFT, starting from the crystal as relaxed in r²SCAN+U (U = 2.5 eV on Fe)", "program": "w2dynamics 1.1.5; Quantum ESPRESSO 7.5; TRIQS 4.0.2", "settings": {"double_counting": "following", "bands": "pbesol", "kelvin": 600, "anion_u": true}, "run_in": "PBEsol+DMFT at 600 K", "by_quantity": ["band gap: PBEsol+DMFT at 600 K, paramagnetic"], "in_general": "Dynamical mean-field theory solves open d shells' density–density repulsion by quantum Monte Carlo, without magnetic order, spin–orbit coupling or correlations between atoms. It starts from DFT, with a fixed U lowering anions' p levels. U is from linear response (±0.5 eV), and J 70% of the atom's. Gaps are mostly within 1 eV of measurement (Fe₂O₃'s is nearly doubled), γ within about threefold. Some Mott insulators stay metallic. This calculation starts from PBEsol's bands. In our tests its gaps on r²SCAN's and PBEsol's bands differed by up to about 0.8 eV, either way. On r²SCAN's its γ was lower in 9 of 10 metals, typically by 15%, and so further below measurement in 8. On r²SCAN's bands over a third of the high-spin oxides of Mn, Fe and Co didn't settle, and so got no values. On PBEsol's, the fluoride MnF₂'s gap is 2 to 4 eV too narrow. Quantum ESPRESSO gives the bands and U. TRIQS gives the orbitals and lattice sums, and w2dynamics the Monte Carlo, which TRIQS repeats. Our own scripts run the loop, fit the self-energy, and derive gaps, masses and γ.", "caveats": ["A broad band may give none, though it holds many states. The gap is found from a self-energy that is continued from imaginary frequencies, so gaps that differ by under about 0.4 eV may differ only by noise.", "Hund's coupling, the double counting and the use of a U on anions were chosen here to suit measured gaps, masses and heat capacities, perhaps including this crystal's.", "Our PAW files hold the 4f electrons of Nd in the core, as those of a trivalent ion, so its 4f moments and levels are left out unless a method treats that shell by name."]}, "values": {"paramagnet's_state_by_DMFT_(insulator_semimetal_bad_metal_damped_metal_or_Fermi_liquid)": "insulator", "paramagnet's_gap_by_DMFT_in_eV": 3.1, "magnetic_ions'_share_of_the_states_at_the_poorer_edge_of_the_gap_by_DMFT_taken_as_0_if_there_is_no_gap_or_a_wide_band_sets_it_in_%": 44, "mass_enhancement_by_DMFT": null, "electronic_heat_capacity_coefficient_γ_by_DMFT_per_formula_unit_in_mJ/(mol_K²)": null, "paramagnet's_largest_lasting_local_moment_along_one_axis_by_DMFT_in_μB": 4.7, "largest_instantaneous_local_moment_along_one_axis_by_DMFT_in_μB": 4.68}, "structure": {"cell": {"a": 5.62, "b": 7.786, "c": 5.458}, "sites": [["Nd", "4c", 0.0526, 0.25, 0.4872], ["Fe", "4a", 0, 0, 0], ["O", "4c", 0.4758, 0.25, 0.5879], ["O", "8d", 0.2065, 0.5468, 0.7064]], "relaxed_in": "r²SCAN+U (U = 2.5 eV on Fe)", "starting_structure": "a measured one from the Crystallography Open Database"}, "notes_on_the_results": {"notes": ["The paramagnet is an insulator, with a gap of 3.1 eV, where the bands have none. In their nearest 0.5 eV, the main bodies of states are 44% Fe d on the filled side and 92% Fe d on the empty one.", "Fe's d shell holds 5.32 electrons with its share of the bonds (6.16 in the bands), and that number fluctuates by ±0.52. Electrons in each orbital, lowest level first: t₂g 1.03; t₂g 1.03; t₂g 1.03; eg 1.11; eg 1.12.", "Fe's moment is 4.68 μB at any instant, as a root mean square along one axis, and 4.65 μB of that lasts rather than being screened. Its d states peak at about +1.9 and +2.6 eV from the middle of the gap. Peaks that lie over 1 eV away are rough, and may merge. A broad band may give none, though it holds many states. The gap is found from a self-energy that is continued from imaginary frequencies, so gaps that differ by under about 0.4 eV may differ only by noise."]}, "run_times": {"this_calculation": ["Quantum ESPRESSO, DFPT@PBEsol linear-response Hubbard U with its ground state (20 atoms, 1 perturbed atom, coarse k- and q-meshes): 18 min on 16 vCPUs (Intel Xeon)."]}}